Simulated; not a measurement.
{"formula": "BiSb3Te6", "space_group": "R-3m", "property": "point defect", "of": {"defect": "Bi vacancy"}, "method": {"name": "r²SCAN+rVV10 supercell at one k-point, searched from several starting structures in PBEsol, corrected for its size, and set against HSE06's band edges", "program": "VASP 6.6.1, with our DFT code for the band edges and the permittivity, and pydefect 0.10.1 for the correction", "known_error": "This sort of defect wasn't checked systematically, but donors' levels deeper than 0.1 eV were 0.4 eV from measured ones on average, and anion vacancies' 0.6 eV; formation energies were 0.5 eV off for Schottky and Frenkel pairs, nearly all in halides, and a like calculation of neutral oxygen vacancies was 0.8 eV off."}, "notes": ["At a charge of −1 or above, the vacancy's holes can bond the anions around it in many ways. So further starting structures brought those anions together, or moved one towards the empty site. The most promising new structures, if any, were also relaxed in r²SCAN+rVV10, and count where it finds them clearly lower. A still lower one isn't ruled out.", "Only the nearest neighbours are listed, so longer bonds may be left out.", "The remaining notes are on the crystal's structure and ground state.", "The ground state's band edges weren't searched for again with spin–orbit coupling, so its gap with that may be too wide. The ground state's two gaps alone don't show whether spin–orbit coupling has inverted the bands.", "Without spin–orbit coupling, the gap in r²SCAN+rVV10 of a compound of Pb, Bi or Po can be far wider than the real one, as it is in PbTe and Bi₂Te₃.", "With spin–orbit coupling a gap in r²SCAN+rVV10 is usually too narrow, unless the bands are inverted, so it needn't be nearer the real one than the gap without."], "caution": "Some of these results are doubtful; see the notes after them.", "structure": {"cell": {"a": 8.628, "c": 31.106}, "sites": [["Bi", "6c", 0, 0, 0.3984], ["Sb", "18h", 0.1659, 0.8341, 0.9363], ["Te", "3a", 0, 0, 0], ["Te", "6c", 0, 0, 0.2162], ["Te", "9e", 0.5, 0, 0], ["Te", "18h", 0.1621, 0.8379, 0.1192]], "relaxed_in": "r²SCAN+rVV10", "starting_structure": "an ordered model of a disordered alloy, made by putting other elements into a structure from the Materials Project or the Crystallography Open Database and relaxing it with the learned potential PET-OMat"}, "values": {"host_band_gap_eV": 0.52, "stable_charges": [0, -1, -2, -3], "transition_levels": [{"charges": "0/-1", "above_valence_band_eV": 0.0, "below_conduction_band_eV": 0.52, "kind": "shallow acceptor"}, {"charges": "-1/-2", "above_valence_band_eV": 0.0, "below_conduction_band_eV": 0.52, "kind": "shallow acceptor"}, {"charges": "-2/-3", "above_valence_band_eV": 0.01, "below_conduction_band_eV": 0.51, "kind": "shallow acceptor"}], "formation_energy_with_fermi_level_at_valence_band_top_eV": {"+1": 1.24, "0": 0.87, "-1": 0.87, "-2": 0.88, "-3": 0.89}, "formation_energy_with_fermi_level_in_mid_gap_eV": 0.1, "growth_for_these_energies": {"favours_the_defect": "most", "chemical_potentials_from_elements_at_0_K_eV": {"Bi": -0.71}, "in_equilibrium_with": ["elemental Te", "solid Sb₂Te₃ from the Materials Project"]}, "opposite_growth": {"chemical_potentials_from_elements_at_0_K_eV": {"Bi": -0.34}, "in_equilibrium_with": ["elemental Sb", "solid Bi₂Te₃ from the Materials Project"], "adds_to_formation_energy_eV": 0.37}}, "ground_state": {"method": "r²SCAN+rVV10", "program": "our DFT code", "energy_above_hull_meV_per_atom": 0, "magnetic_order": "none"}, "notes_on_the_results": {"notes": ["Charges from +3 to −3 were calculated, in a supercell of 60 atoms whose images lie 11.5 Å apart. There, at one mean-value k-point, away from Γ, VASP relaxed 28 defect structures with PBEsol, and then, with r²SCAN+rVV10, the best at each charge that the defect held. A relaxation stops, often at its first step in the second functional, once it is predicted to gain under 4 meV more in the first or 8 meV in the second, and that gain is counted. One that runs out of steps may have up to 50 meV left. The size correction (after Kumagai and Oba) uses a static permittivity of 26 to 154 by axis, from our DFT code's perturbation theory with r²SCAN. That functional gives this crystal a direct gap of only 0.39 eV, so the permittivity is a rough one, from a coarse k-mesh that avoids the points of high symmetry.", "Aligned by the mean electrostatic potential, HSE06's valence-band top lies 0.12 eV below r²SCAN+rVV10's, and its conduction-band bottom 0.04 eV above r²SCAN+rVV10's, whose gap is 0.36 eV with the supercell's settings. These values leave out spin–orbit coupling, which narrows the ground state's gap by 0.20 eV. Unless it is said below, a deep level stays put while those edges move, so its depth changes by that edge's shift.", "The level (0/−1) is shallow: no deeper state of its hole was found by a search that began in PBEsol, and a hydrogen-like model with a calculated band mass of 0.16 free-electron masses binds it by under 0.01 eV. The level (−1/−2) is shallow: no deeper state of its hole was found by a search that began in PBEsol, and a hydrogen-like model with a calculated band mass of 0.16 free-electron masses binds it by under 0.01 eV. The level (−2/−3) is shallow: no deeper state of its hole was found by a search that began in PBEsol, and a hydrogen-like model with a calculated band mass of 0.16 free-electron masses binds it by under 0.01 eV. No positive state was found to be stable in the gap (though the crossing (+1/−3) lies only 0.09 eV inside the valence band).", "At a charge of −3, its 6 nearest Te (at first 3.06 to 3.21 Å away) move about 0.1 Å inwards.", "At a charge of +1 it or the atoms near it can rearrange, but the best such structure that was found misses being stable by 0.37 eV where it comes nearest: one Te atom nearby moves 2.8 Å, into the empty site, and then has 4 Te at 2.91 to 3.26 Å.", "With the Fermi level at the valence-band top, the formation energy is 1.91 eV at a charge of +3 and 1.54 eV at +2. By these runs those charges are never stable, and in a larger cell the defect may not keep them.", "With the Fermi level less than 0.23 eV below the conduction-band bottom its energy is below zero, so it would form until it had pushed the Fermi level back."]}, "run_times": {"this_property": ["Our DFT code, r²SCAN single point (20 atoms, 16 k-points): 11 s on 4 vCPUs (AMD EPYC).", "Our DFT code, r²SCAN single point (20 atoms, 108 k-points): 8 s on 16 vCPUs (AMD EPYC).", "Our DFT code, r²SCAN single point with band energies, 3 runs (20 atoms, 49 k-points): from 10 s (bands at 14 k-points) to 16 s (bands at 39 k-points) on 16 vCPUs (AMD EPYC), summing to 37 s.", "Our DFT code, r²SCAN single point with band energies (20 atoms, 36 k-points, bands at 4 k-points): 14 s on 4 vCPUs (AMD EPYC).", "Our DFT code, HSE06 single point with band energies (20 atoms, 25 k-points, bands at 5 k-points): 3.6 min on 32 vCPUs (AMD EPYC).", "Our DFT code, r²SCAN DFPT permittivity and Born charges with their ground state (20 atoms, 16 k-points): 5.5 min on 16 vCPUs (AMD EPYC).", "Our DFT code, r²SCAN DFPT Γ-point phonons with their ground state (20 atoms, 16 k-points): 32 min on 16 vCPUs (AMD EPYC).", "pydefect, finite-size charge corrections, 34 runs: 2 to 5 s each on 4 vCPUs, summing to 1.7 min.", "Its runs, timed or not, include those on the perfect crystal, and any on an element, but not those behind its hull of competing phases."]}}